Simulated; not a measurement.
{"formula": "BaAgHgF6", "space_group": "P1", "property": "effective masses", "method": {"name": "r²SCAN without spin–orbit coupling or phonons, as the bare bands' conductivity masses, averaged over each edge's carriers at 300 K", "program": "The DFT code and BoltzTraP2 26.3.1"}, "notes": ["A carrier's mass is the harmonic mean over directions.", "The distance to the next band is the least at one k-point, among the states within 0.1 eV of the edge.", "A density-of-states mass is that of one band with both spins which would hold as many carriers.", "Spin–orbit coupling on its heavy atoms can change the masses markedly.", "The moments are held in their order, which a real crystal may have lost at 300 K. Another order, even of nearly the same energy, can halve or double a heavy mass.", "Values are capped at 50 mₑ. A heavier mass is only rough, and the interpolation's noise can make it far too light.", "Coordinates of k are in the reciprocal axes of the conventional cell.", "The remaining notes are on the crystal's structure and ground state.", "r²SCAN can choose the wrong magnetic order, or give one to a crystal that really has none."], "caution": "Some of these results are doubtful; see the notes after them.", "structure": {"cell": {"a": 4.744, "b": 5.976, "c": 6.14, "alpha": 91.45, "beta": 111.4, "gamma": 96.02}, "sites": [["Ag", "1a", 0, 0, 0], ["Ba", "1a", 0.3286, 0.497, 0.6859], ["Hg", "1a", 0.6431, 0.9983, 0.3763], ["F", "1a", 0.389, 0.1992, 0.0051], ["F", "1a", 0.2819, 0.7332, 0.3312], ["F", "1a", 0.6387, 0.7958, 0.0334], ["F", "1a", 0.7818, 0.2789, 0.6558], ["F", "1a", 0.9233, 0.7837, 0.7001], ["F", "1a", 1.0677, 0.1747, 0.3271]], "relaxed_in": "r²SCAN", "starting_structure": "a calculated one from the Alexandria database"}, "values": {"electron_mass_mₑ": 28, "electron_masses_by_direction_mₑ": {"at 5° from [111]": 14, "at 14° from [10−1]": 36, "along [1−11]": "over 50"}, "electron_density_of_states_mass_mₑ": 14, "effective_density_of_conduction_states_at_300_K_per_cm3": 1.3e+21, "conduction_bottom_at": "near k = (0.37, 0.43, −0.21)", "distance_to_the_next_conduction_band_of_its_spin_eV": 1.55, "distance_to_the_conduction_bottom_of_the_other_spin_eV": 1.57, "hole_mass_mₑ": 34, "hole_masses_by_direction_mₑ": {"at 4° from [111]": 17, "at 13° from [11−1]": 42, "at 23° from [1−11]": "over 50"}, "hole_density_of_states_mass_mₑ": 20, "effective_density_of_valence_states_at_300_K_per_cm3": 2.2e+21, "valence_top_at": "zone-boundary point k = (0.5, 0, −0.5)", "distance_to_the_next_valence_band_of_its_spin_eV": 0.69, "distance_to_the_valence_top_of_the_other_spin_eV": 0.48}, "ground_state": {"method": "r²SCAN", "program": "dft", "energy_above_hull_meV_per_atom": 68, "magnetic_order": "ferromagnetic", "kind_of_order_is_decided_in_this_method": false}, "notes_on_the_results": {"notes": ["Electrons, whose edge lies at a point near k = (0.37, 0.43, −0.21): 14.4 mₑ at 5° from [111], 36.2 at 14° from [10−1] and 120 along [1−11], with a harmonic mean of 28.4. Their density-of-states mass, that of one band with both spins which would hold as many carriers as all their valleys do, is 13.9 mₑ. At the edge's own wavevector, the next band of its spin lies 2.78 eV higher. Among the states within 0.1 eV of the edge, that vertical distance falls to about 1.55 eV. The other spin's edge lies about 1.57 eV higher.", "Holes, whose edge lies at the zone-boundary point k = (0.5, 0, −0.5): 16.8 mₑ at 4° from [111], 41.9 at 13° from [11−1] and 210 at 23° from [1−11], with a harmonic mean of 34.0. Their density-of-states mass, that of one band with both spins which would hold as many carriers as all their valleys do, is 19.8 mₑ. At the edge's own wavevector, the next band of its spin lies 0.86 eV lower. Among the states within 0.1 eV of the edge, that vertical distance falls to about 0.69 eV. The other spin's edge lies about 0.48 eV lower.", "The gap of these bands, 1.32 eV, is well under HSE06's, 3.03, so their edges may be other states than the real ones, or have other shapes.", "The remaining notes are on the crystal's structure and ground state.", "The crystal's relaxation moved far from the starting structure.", "The magnetic order is undecided, since the lowest states are too close to rank with confidence.", "Without a U, the gap in r²SCAN of a compound with moments on an open d shell can be several times too narrow."], "on_the_method": {"known_error": "We have no test on magnets or on bands as narrow as its electrons' and holes', whose masses depend strongly on the functional, and whose real carriers often hop as small polarons."}}, "run_times": {"this_property": ["r²SCAN single point with band energies, 5 runs (9 atoms, 280 k-points, spin-polarised): from 30 s (bands at 2 k-points) to 2.0 min (bands at 320 k-points) on 16 vCPUs (Intel Xeon), summing to 5.3 min.", "BoltzTraP2, band interpolation and Boltzmann transport (9 atoms, 3 bands, 231 irreducible k-points): 5 s on 4 vCPUs (Intel Xeon).", "Together these used 85 vCPU-minutes."]}}